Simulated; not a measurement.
{"material": "amorphous Bi₂₁Si₁₀Te₆₉ oxide", "nominal_atomic_percent": {"Bi": 7.25, "O": 65.46, "Si": 3.45, "Te": 23.83}, "how_its_cells_were_made": "The learned potential PET-MAD-S 1.6 cooled 6 melts of about 101 atoms (starting temperature 2800 to 3100 K) at 62 to 69 K/ps, with its pressure corrected to DFT's, to 45% of their starting temperature, and then to 300 K in a few ps. VASP, in r²SCAN+rVV10 without spin, then relaxed each glass's atoms and volume at 0 K. Springs kept the hot anions from pairing. So fast a quench leaves more disorder than a real glass has, and the composition may really crystallise or unmix.", "cell": "Number 3 of 6. One cell's values scatter about the glass's.", "atoms_in_the_cell": {"Bi": 8, "O": 66, "Si": 3, "Te": 24}, "structure": {"method": "A learned potential's quench, last relaxed in r²SCAN+rVV10 by our DFT code.", "cubic_cell_side_angstrom": 11.777, "positions_angstrom": {"Bi": [[0.91, 6.09, 9.86], [9.86, 9.54, 6.21], [8.91, 11.69, 0.13], [4.31, 5.09, 7.6], [4.87, 2.39, 5.66], [9.92, 2.71, 2.73], [5.37, 6.2, 0.04], [1.83, 7.96, 5.94]], "O": [[1.33, 3.51, 4.37], [10.93, 2.57, 5.85], [3.08, 8.3, 1.33], [1.81, 0.19, 7.95], [7.43, 3.64, 2.22], [5.33, 0.3, 4.75], [4.05, 2.38, 8.2], [2.69, 5.37, 3.15], [5.17, 2.04, 1.05], [4.86, 9.22, 10.77], [1.4, 5.98, 5.38], [7.81, 10.51, 6.89], [10.34, 4.11, 1.09], [8.26, 5.7, 8.08], [6.02, 6.12, 6.6], [5.31, 3.01, 3.66], [10.06, 3.76, 8.02], [9.78, 9.9, 8.86], [7.67, 8.33, 1.57], [2.82, 9.55, 8.44], [5.5, 4.14, 11.6], [8.22, 2.02, 4.35], [11.19, 1.36, 8.34], [9.67, 10.29, 2.05], [3.07, 1.44, 5.23], [5.54, 5.67, 2.17], [2.96, 2.99, 1.63], [9.33, 8.53, 11.29], [10.92, 6.53, 7.48], [6.42, 0.48, 8.29], [3.33, 10.42, 6.01], [8.46, 6.01, 2.69], [9.33, 11.32, 4.98], [4.93, 9.67, 3.78], [2.71, 7.51, 10.32], [2.71, 4.56, 9.17], [11.73, 8.17, 9.76], [6.8, 3.29, 8.46], [0.24, 8.45, 1.98], [1.01, 6.59, 0.26], [7.29, 8.26, 8.2], [0.65, 3.87, 11.0], [11.58, 10.74, 6.83], [6.24, 7.31, 4.03], [7.65, 6.23, 11.69], [3.62, 4.4, 5.49], [5.29, 9.9, 7.97], [3.78, 7.53, 5.18], [1.9, 9.25, 4.01], [1.45, 11.02, 1.41], [3.58, 11.57, 10.03], [8.8, 1.5, 1.46], [3.51, 2.5, 10.9], [10.38, 5.6, 10.52], [11.04, 8.77, 4.51], [5.94, 5.77, 9.49], [8.53, 7.17, 5.89], [3.11, 6.94, 7.71], [11.08, 0.39, 11.53], [8.92, 1.46, 7.14], [7.05, 10.97, 1.74], [1.56, 3.02, 7.08], [3.3, 4.96, 0.37], [11.75, 1.51, 2.32], [8.14, 1.55, 10.33], [6.21, 11.61, 10.97]], "Si": [[4.17, 3.29, 0.39], [2.28, 4.84, 4.67], [10.3, 2.31, 7.32]], "Te": [[4.47, 7.81, 3.46], [3.98, 8.13, 9.09], [3.73, 11.17, 4.31], [0.84, 0.87, 0.77], [1.51, 8.45, 0.42], [6.89, 5.25, 3.38], [3.7, 11.24, 7.9], [7.49, 4.71, 9.52], [1.88, 4.58, 1.57], [7.09, 10.22, 8.6], [4.55, 10.91, 11.51], [6.44, 1.99, 2.49], [8.03, 9.81, 2.78], [7.96, 0.69, 5.68], [6.36, 1.65, 9.78], [8.97, 7.04, 0.95], [0.23, 9.85, 3.27], [10.54, 3.79, 11.03], [0.1, 11.35, 8.57], [1.12, 2.03, 5.6], [6.77, 7.77, 6.31], [2.51, 2.68, 9.22], [9.67, 5.41, 6.79], [9.87, 8.11, 9.52]]}}, "density": {"method": "The volume that VASP's r²SCAN+rVV10 gave after the learned potential's quench.", "known_error": "It was 4% from the measured density (root mean square) in 45 oxide glasses and dense films.", "g_per_cm3": 5.97}, "thermal_conductivity": {"method": "Calculated by the harmonic theory of Allen and Feldman, in r²SCAN+rVV10 without spin, by our plane-wave PAW DFT code. That relaxed the cell's atoms again at its volume, to 0.003 eV/Å, and found its force constants by perturbation theory, at 500 eV and Γ. They were interpolated to 4×4×4 wavevectors, with the long-ranged forces of the Born charges. A mode's diffusivity sums its couplings to the others by the heat flux, and we gave that sum's delta function a Gaussian's standard deviation of 0.88 meV, which is four spacings of the lower half of the modes. The modes have Bose–Einstein statistics, and the structure is frozen at every temperature. Anharmonicity, the long free paths of sound waves, any electrons' heat and a film's interfaces are left out.", "known_error": "It usually reads low, and it failed its check on films. For about 55 bulk oxide glasses at room temperature, it gave a median 0.8 of the measured value, and 0.65 to 1.1 for eight in ten. About a quarter of those were measured as diffusivities, which we multiplied by our own heat capacities. For 19 oxide and nitride films the median was 0.8 too, but that range was 0.5 to 1.6, and it predicted the changes between one laboratory's films no better than assuming none. In–Zn and In–Ga–Zn oxides read 0.45 to 0.75, and no oxide of Hf or Zr could be checked. Other temperatures are nearly unchecked, and the cold values can be much lower still, as Si₃N₄'s was at 100 K.", "cautions": ["Some of these results are doubtful; see the notes after them."], "at_300_k_w_per_m_k": 0.451, "along_x_y_and_z_at_300_k_w_per_m_k": [0.43, 0.478, 0.445], "by_temperature_w_per_m_k": {"100 K": 0.276, "150 K": 0.345, "200 K": 0.393, "250 K": 0.427, "300 K": 0.451, "400 K": 0.482, "500 K": 0.5, "600 K": 0.51}, "notes_on_the_results": {"cautions": ["In this cell, some interpolated modes away from Γ are imaginary, and are left out."]}}, "dielectric_response": {"method": "Perturbation theory in r²SCAN+rVV10 by our DFT code, on a shifted 2×2×2 mesh, with the ions' part from the harmonic modes at Γ. One soft mode can dominate that part in a cell.", "known_error": "These weren't themselves checked against measurements. In 356 oxide cells both constants were a median 2% above those of a method in VASP, whose static constant erred by about 25% against measured oxides. That one was 1.6 to 1.8 times too high for five of nine films with much La or Zr, and only 0.4 to 0.6 of the four highest measured constants, those of Nb₂O₅, SrTa₂O₆, LaLuO₃ and a bismuth borate.", "electronic_dielectric_constant": 4.4, "static_dielectric_constant": 20.3, "mean_born_charges_e": {"Bi": 4.29, "O": -2.17, "Si": 3.78, "Te": 4.06}}, "run_times": ["r²SCAN+rVV10 relaxation, perturbation theory with a field and Allen–Feldman sums in our DFT code (101 atoms): 801 s on 16 vCPUs (AMD EPYC)."]}